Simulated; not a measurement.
{"formula": "YScO3", "space_group": "P6_3cm", "property": "Raman spectrum", "method": {"name": "harmonic modes at Γ, from force constants, Born charges and Raman tensors by perturbation theory in r²SCAN, with Placzek's formula for a powder's areas at 532 nm and 300 K, off resonance", "program": "The DFT code, with our own scripts for the modes, their symmetries and their areas", "known_error": "In our tests on 40 insulators, half of 110 measured Raman lines were met within 1.4%, and nine in ten within 7%; the line of largest area was the one that is measured strongest in 8 of 10 crystals (whose spectra we took from memory), and no efficiency was set against a measured one."}, "notes": ["Strongest means of largest area. Widths aren't calculated, and a narrow line may stand taller.", "Only a few kinds of bond are examined in naming a mode's motion, so it may also stretch others.", "The remaining notes are on the crystal's structure and ground state.", "The gap in r²SCAN is typically 20 to 30% too narrow, by our tests."], "caution": "The crystal's structure or ground state is in some doubt; see the notes after the results.", "values": {"lines_allowed_by_symmetry": 38, "strongest_line_cm-1": 496, "strongest_line_percent_of_area": 28, "strongest_line_efficiency_1e-9_per_cm_per_sr": 100, "total_efficiency_1e-9_per_cm_per_sr": 360, "lines": [{"frequency_cm-1": 92, "symmetry": "E2", "area_percent_of_strongest": "<1", "kinetic_energy_and_motion": "Y 80%, O 17%"}, {"frequency_cm-1": 118, "symmetry": "E2", "area_percent_of_strongest": 40, "kinetic_energy_and_motion": "Sc 76%, O 21%"}, {"frequency_cm-1": 137, "symmetry": "A1", "area_percent_of_strongest": 33, "kinetic_energy_and_motion": "Y 84%, O 16%"}, {"frequency_cm-1": 141, "symmetry": "E1", "area_percent_of_strongest": "<1", "kinetic_energy_and_motion": "Sc 54%, Y 33%"}, {"frequency_cm-1": 193, "symmetry": "E2", "area_percent_of_strongest": "<1", "kinetic_energy_and_motion": "Y 71%, Sc 25%"}, {"frequency_cm-1": 199, "symmetry": "E1", "area_percent_of_strongest": "<1", "kinetic_energy_and_motion": "Y 71%, Sc 25%"}, {"frequency_cm-1": 214, "symmetry": "A1", "area_percent_of_strongest": 10, "kinetic_energy_and_motion": "O 52%, Y 44%"}, {"frequency_cm-1": 226, "symmetry": "E1", "area_percent_of_strongest": "<1", "kinetic_energy_and_motion": "Y 91%"}, {"frequency_cm-1": 229, "symmetry": "E2", "area_percent_of_strongest": "<1", "kinetic_energy_and_motion": "Y 88%"}, {"frequency_cm-1": 255, "symmetry": "A1", "area_percent_of_strongest": 23, "kinetic_energy_and_motion": "O 87%"}, {"frequency_cm-1": 270, "symmetry": "E1", "area_percent_of_strongest": 6, "kinetic_energy_and_motion": "Sc 55%, O 37%"}, {"frequency_cm-1": 270, "symmetry": "E2", "area_percent_of_strongest": "<1", "kinetic_energy_and_motion": "Sc 51%, O 38%"}, {"frequency_cm-1": 294, "symmetry": "E1", "area_percent_of_strongest": "<1", "kinetic_energy_and_motion": "O 48%, Sc 27%, Y 25%"}, {"frequency_cm-1": 296, "symmetry": "E2", "area_percent_of_strongest": 5, "kinetic_energy_and_motion": "Sc 42%, O 33%, Y 25%"}, {"frequency_cm-1": 306, "symmetry": "E1", "area_percent_of_strongest": 4, "kinetic_energy_and_motion": "O 62%, Sc 21%, Y 17%"}, {"frequency_cm-1": 309, "symmetry": "E2", "area_percent_of_strongest": "<1", "kinetic_energy_and_motion": "O 80%, Y 16%"}, {"frequency_cm-1": 338, "symmetry": "A1", "area_percent_of_strongest": 2, "kinetic_energy_and_motion": "Sc 89%"}, {"frequency_cm-1": 347, "symmetry": "E1", "area_percent_of_strongest": 18, "kinetic_energy_and_motion": "O 60%, Sc 40%"}, {"frequency_cm-1": 350, "symmetry": "E2", "area_percent_of_strongest": "<1", "kinetic_energy_and_motion": "O 61%, Sc 39%"}, {"frequency_cm-1": 366, "symmetry": "E2", "area_percent_of_strongest": 6, "kinetic_energy_and_motion": "O 85%"}, {"frequency_cm-1": 377, "symmetry": "E1", "area_percent_of_strongest": 6, "kinetic_energy_and_motion": "O 89%"}, {"frequency_cm-1": 393, "symmetry": "E1", "area_percent_of_strongest": 24, "kinetic_energy_and_motion": "O 96%"}, {"frequency_cm-1": 399, "symmetry": "E2", "area_percent_of_strongest": 2, "kinetic_energy_and_motion": "O 94%"}, {"frequency_cm-1": 405, "symmetry": "A1", "area_percent_of_strongest": "<1", "kinetic_energy_and_motion": "O 59%, Sc 40%; stretches Sc–O"}, {"frequency_cm-1": 409, "symmetry": "A1", "area_percent_of_strongest": 2, "kinetic_energy_and_motion": "O 88%"}, {"frequency_cm-1": 439, "symmetry": "E2", "area_percent_of_strongest": "<1", "kinetic_energy_and_motion": "O 97%; stretches Sc–O"}, {"frequency_cm-1": 442, "symmetry": "A1", "area_percent_of_strongest": "<1", "kinetic_energy_and_motion": "O 69%, Sc 22%"}, {"frequency_cm-1": 443, "symmetry": "E1", "area_percent_of_strongest": 7, "kinetic_energy_and_motion": "O 98%; stretches Sc–O"}, {"frequency_cm-1": 467, "symmetry": "E2", "area_percent_of_strongest": 4, "kinetic_energy_and_motion": "O 91%; stretches Sc–O"}, {"frequency_cm-1": 470, "symmetry": "E1", "area_percent_of_strongest": 3, "kinetic_energy_and_motion": "O 90%; stretches Sc–O"}, {"frequency_cm-1": 488, "symmetry": "E1", "area_percent_of_strongest": 3, "kinetic_energy_and_motion": "O 88%; stretches Sc–O"}, {"frequency_cm-1": 496, "symmetry": "E2", "area_percent_of_strongest": 100, "kinetic_energy_and_motion": "O 86%; stretches Sc–O"}, {"frequency_cm-1": 506, "symmetry": "E2", "area_percent_of_strongest": 34, "kinetic_energy_and_motion": "O 87%; stretches Sc–O"}, {"frequency_cm-1": 509, "symmetry": "E1", "area_percent_of_strongest": "<1", "kinetic_energy_and_motion": "O 85%; stretches Sc–O"}, {"frequency_cm-1": 526, "symmetry": "A1", "area_percent_of_strongest": "<1", "kinetic_energy_and_motion": "O 92%"}, {"frequency_cm-1": 619, "symmetry": "E2", "area_percent_of_strongest": "<1", "kinetic_energy_and_motion": "O 100%; stretches Sc–O"}, {"frequency_cm-1": 620, "symmetry": "E1", "area_percent_of_strongest": "<1", "kinetic_energy_and_motion": "O 100%; stretches Sc–O"}, {"frequency_cm-1": 637, "symmetry": "A1", "area_percent_of_strongest": 13, "kinetic_energy_and_motion": "O 100%; stretches Sc–O"}], "optical_modes_by_where_symmetry_allows_them": {"Raman": "15E2", "Raman and infrared": "9A1 + 14E1", "neither Raman nor infrared": "5A2 + 5B1 + 10B2"}, "mean_electronic_permittivity": 3.97}, "structure": {"cell": {"a": 6.168, "c": 12.178}, "sites": [["Y", "2a", 0, 0, 0], ["Y", "4b", "1/3", "2/3", 0.0382], ["Sc", "6c", 0.3337, 0, 0.2726], ["O", "2a", 0, 0, 0.2979], ["O", "4b", "1/3", "2/3", 0.2532], ["O", "6c", 0.3081, 0, 0.105], ["O", "6c", 0.3588, 0, 0.4392]], "relaxed_in": "r²SCAN", "starting_structure": "a calculated one from the Materials Project"}, "ground_state": {"method": "r²SCAN", "program": "dft", "energy_above_hull_meV_per_atom": 24, "magnetic_order": "none"}, "notes_on_the_results": {"notes": ["For the three strongest lines, the sites with at least 15% of the kinetic energy are: O2 (56%) and O3 (15%) in the E2 line at 496 cm⁻¹; Sc (76%) in the E2 line at 118 cm⁻¹; O4 (35%) and O3 (27%) in the E2 line at 506 cm⁻¹. An element's sites are numbered in the structure's order.", "Polar modes are given at their transverse frequencies, with only the Raman area that is scattered within about 15 cm⁻¹ of those. Their longitudinal and oblique waves scatter at other frequencies, up to 714 cm⁻¹, and are left out of the lines, the total and the shares.", "A separate calculation of its harmonic spectrum, by frozen waves, found no imaginary mode at its own wavevectors.", "The remaining notes are on the crystal's structure and ground state.", "Another structure of this formula, one from the Materials Project in space group Pnma, lies 9 meV per atom below the crystal."]}, "run_times": {"this_property": ["r²SCAN DFPT Γ-point phonons, permittivity and Born charges with their ground state (30 atoms, 32 k-points, further k-points of its own for the field's response): 98 s on 16 vCPUs (AMD EPYC).", "r²SCAN DFPT Raman tensors and χ⁽²⁾ with their ground state (30 atoms, 18 k-points, 32-point k-mesh for the density and further k-points of its own for the field's response): 1.7 min on 16 vCPUs (AMD EPYC).", "Together these used 53 vCPU-minutes."]}}